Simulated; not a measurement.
{"formula": "ScMg2", "space_group": "P6/mmm", "property": "optical response and colour of a metal", "method": {"name": "r²SCAN", "program": "dft", "known_error": "In our tests on 21 metals, its reflectance near 633 nm missed the measured one by 4 percentage points in the median, but by 19 to 28 in copper, TiN and AuAl₂, and in an earlier test by 38 in VN."}, "notes": ["The spectrum is that of independent particles, without local fields or spin–orbit coupling. The free electrons' damping isn't calculated, but taken as 0.1 eV. The transitions between bands are smeared by 0.1 eV, and their lifetimes, which would smooth peaks and dips, are left out.", "A reflectance is a flat surface's at normal incidence, and the colour is that of its mirror reflection in daylight. They and ε are means over polarisations. The film is free-standing and has that mean ε, and the sunlight is AM1.5G. The sphere is far smaller than the wavelength, and a value for a range is a mean over photon energy. The dip is the lowest clear local minimum from 390 to 750 nm, and its place is only rough.", "These are the figures of the magnetic order that is given, and can change much with that order. The plasma energy and colour can be far off if the moments are false.", "The lowest plasmon is taken as the first energy at which ε₁ rises through zero with an ε₂ under 2, or under 5 if that zero is sharp. The strongest peak of energy loss can lie far higher."], "caution": "The crystal's structure or ground state is in some doubt; see the notes after the results.", "values": {"unscreened_plasma_energy_of_free_electrons_eV": 4.54, "least_unscreened_plasma_energy_over_polarisations_eV": 4.21, "polarisation_of_plasmon_and_onset": "along c", "lowest_plasmon_eV": 3.03, "interband_onset_eV": null, "width_of_clear_window_above_plasmon_eV": 0.0, "reflectance_percent": {"450 nm": 47, "550 nm": 65, "633 nm": 66, "650 nm": 66}, "permittivity_at_633_nm": {"ε1": -9.2, "ε2": 12}, "dip_in_reflectance": {"wavelength_nm": 400, "reflectance_percent": 30}, "interband_ε2": {"0.5 eV": 50, "0.75 eV": 60, "1 eV": 39, "1.25 eV": 19, "1.5 eV": 18, "2 eV": 11, "3 eV": 5.3, "5 eV": 5.0}, "plasmonic_quality_−ε1/ε2_at_633_nm": 0.78, "colour_CIELAB": {"L*": 84, "a*": -6, "b*": 16, "C*": 17}, "sunlight_absorbed_by_an_opaque_piece_percent": 35, "daylight_through_a_10_nm_film_percent": 38, "width_of_hyperbolic_range_eV": 0.0, "absorption_of_a_small_sphere_in_water_um2_per_um3": {"400 to 700 nm": 32, "700 to 1350 nm": 5.1}, "mean_interband_ε2_from_800_to_2500_nm": 37}, "structure": {"cell": {"a": 5.051, "c": 3.177}, "sites": [["Sc", "1a", 0, 0, 0], ["Mg", "2d", "1/3", "2/3", 0.5]], "relaxed_in": "r²SCAN", "starting_structure": "a calculated one from the Alexandria database"}, "ground_state": {"method": "r²SCAN", "program": "dft", "energy_above_hull_meV_per_atom": 26, "magnetic_order": "ferromagnetic", "kind_of_order_is_decided_in_this_method": false}, "notes_on_the_results": {"notes": ["The free electrons' plasma energy is 4.54 eV (4.2 across c and 5.1 along c). The plasmon is given for light polarised along c, where the crystal conducts best. With the transitions between bands, the lowest plasmon lies at 3.03 eV, where that polarisation's ε₁ rises through zero and ε₂, with the free electrons' part, is 3.7. With such a loss a zero counts only if its width is under a fifth of its energy, and this one's width is 0.54 eV. By axis, the lowest plasmons are: none under 8 eV (a zero at 2.93 eV is too damped) across c and 3.03 eV along c.", "Up to 8 eV, the mean ε₂ of the transitions between bands has a local peak of 13 at 3.8 eV. For light polarised along c, the ε₂ of the transitions between bands is already over 1 at 0.3 eV, the lowest energy that is looked at, so no onset is given. It is over 1 at the plasmon, so no clear window, in which it would stay under 1, opens there.", "At 633 nm, by axis, ε is −7.3 + 13i across c and −13 + 9.1i along c. Depending on the polarisation, it reflects 61% across c and 75% along c, a contrast of 15 points by the unrounded values.", "Between 0.5 and 5 eV, a small sphere of it in water absorbs with its most prominent peak at 2.76 eV, where its cross-section for each volume is 59 μm² per μm³ and ε is −2.9 + 3.9i for the polarisation that absorbs most. By 5 eV that cross-section has risen further, to 81. The sphere's plasmon needs ε₁ near −3.5 and a small ε₂.", "From 3.80 eV to 3.96 eV, ε₁ is negative for one polarisation and positive for another, and that is the widest of several such stretches. But to count as hyperbolic it has to be larger in size than ε₂ in both, and no such range is 0.05 eV wide. Within that stretch it comes nearest at 3.81 eV, where ε is −0.43 + 13i across c and 0.20 + 12i along c.", "The remaining notes are on the crystal's structure and ground state.", "Another structure of this formula, one built by analogy in space group I4/mmm, lies 19 meV per atom below the crystal.", "The magnetic order is undecided, since the lowest states are too close to rank with confidence. DFT often gives a metal weak moments that the real one lacks, so this one's may not be real."]}, "run_times": {"this_property": ["r²SCAN single point with independent-particle optics (3 atoms, 3,549 k-points, 43 bands, k·p interpolation between the k-points, spin-polarised): 2.1 min on 4 vCPUs (Intel Xeon)."]}}